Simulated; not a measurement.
{"material": "amorphous Sb₄₇Te₂₉S₂₄", "family": "selector and phase-change alloys", "design": {"base": "Sb", "second": "S", "second_percent": 24, "third": "Te", "third_percent": 29, "fourth": null, "fourth_percent": 0}, "nominal_atomic_percent": {"S": 24.0, "Sb": 47.0, "Te": 29.0}, "method": "One cell of this glass, which learned potentials quenched from the melt and DFT then relaxed. One cell's values scatter about the glass's. The melts were cooled under a load, which was chosen to bring six trial glasses near their measured densities. So fast a quench leaves more disorder than a real glass has, and the composition may really crystallise or unmix. VASP then calculated the cells in r²SCAN+rVV10 at one k-point, without spin. A cell counts as relaxed if no force is over 0.15 eV/Å. A learned potential proposes how the ions follow a strain or a field, and directions in which it slides are pinned. That can leave one cell's modulus a fifth too high. The moduli are Voigt's averages, an upper bound. Neighbours are counted within 0.4 Å of the sum of their covalent radii but not across four-membered rings, and their means are over the atoms. The mean bond length averages each kind of bond's median. The formation energy is from the elements' crystals and molecules, whose runs had their own cutoff and k-meshes, with no correction. The electrons' responses are plain r²SCAN's. The spectrum is of independent electrons on a finer mesh, with the empty bands raised by HSE06's shift. Tauc's line is fitted where α is 100,000 to 400,000 per cm. The index is at 1550 nm, from that spectrum alone. The index leaves out the defects' absorption, below the Tauc gap or under 0.25 eV in r²SCAN. A nearly gapless cell's index can be a fifth from the others'.", "check_against_measurements": {"summary": "Against measurements on chalcogenide films and glasses, this method's mean error, and its root-mean-square error in a change, were: density 3% low and 4% (32 cases, and 1 with no value); Young's modulus 14% low and 20% (32 cases); index 7% high and 11% (18 cases); dielectric constant κ 4% high and 24% (8 cases, and 2 with no value); Tauc gap 22% low and 29% (27 cases). Over amorphous materials of all sorts, they were 1% high and 2% for 50 bond lengths, and 1% high and 13% for 53 coordination numbers. Between like materials the Tauc gap did no better than predicting no change. There were too few cases to judge dielectric constant κ. No formation energy or thermal conductivity was compared.", "properties": {"density": {"bar": "met", "least_change_taken_as_resolved": "10%"}, "Young's modulus": {"bar": "missed, with an error in a change of 20%, against a bar of 13% and 44% for predicting no change", "least_change_taken_as_resolved": "22%"}, "refractive index": {"bar": "missed, with an error in a change of 11%, against a bar of 3.5% and 22% for predicting no change", "least_change_taken_as_resolved": "13%"}, "mean bond length": {"bar": "missed, with an error in a change of 2.7% among films, against a bar of 2% and 22% for predicting no change", "least_change_taken_as_resolved": "4%"}, "mean coordination number": {"bar": "missed, with an error in a change of 13% (15% among films), against a bar of 10% and 69% for predicting no change", "least_change_taken_as_resolved": "17%"}}, "failed": {"Tauc gap, between like materials": "an error in a change of 29%, against a bar of 9% and 24% for predicting no change"}}, "atoms_in_the_cell": {"S": 24, "Sb": 46, "Te": 29}, "density_g_per_cm3": 5.268, "youngs_modulus_gpa": 20.808, "mean_coordination": 2.566, "mean_bond_length_angstrom": 2.741, "formation_energy_ev_per_atom": -0.067, "static_dielectric_constant": 37.152, "refractive_index": 4.239, "tauc_gap_ev": 0.793, "bulk_modulus_gpa": 16.992, "shear_modulus_gpa": 8.029, "electronic_dielectric_constant": 15.037, "hse06_gap_between_levels_at_gamma_ev": 0.916, "failures": [], "structure_from_the_learned_potential": {"cubic_cell_side_angstrom": 14.451, "positions_angstrom": {"S": [[2.705, 4.802, 12.726], [11.172, 11.035, 9.273], [8.827, 4.509, 6.04], [4.071, 13.616, 9.754], [4.215, 7.027, 3.255], [10.432, 10.194, 12.301], [0.718, 11.482, 8.698], [5.164, 3.528, 3.818], [4.815, 8.287, 10.586], [1.09, 14.404, 1.722], [6.201, 13.788, 12.354], [11.733, 7.355, 10.415], [13.063, 8.364, 13.992], [14.262, 3.306, 14.319], [4.431, 7.982, 14.259], [1.598, 2.866, 3.226], [11.57, 5.707, 1.475], [0.421, 9.57, 3.251], [12.536, 1.57, 2.403], [9.835, 8.169, 6.969], [8.443, 5.664, 9.267], [7.203, 8.693, 4.747], [4.884, 6.223, 6.588], [3.062, 4.527, 8.937]], "Sb": [[13.123, 7.829, 2.435], [8.226, 11.657, 3.69], [13.429, 0.272, 0.469], [5.657, 8.551, 1.948], [10.494, 3.111, 4.889], [10.283, 5.712, 7.696], [5.735, 13.088, 4.409], [3.002, 11.59, 12.091], [0.009, 0.153, 3.971], [11.421, 10.896, 6.813], [5.216, 6.003, 12.846], [1.377, 6.921, 7.518], [0.583, 10.957, 6.188], [11.273, 6.56, 13.613], [9.678, 0.478, 5.941], [2.948, 2.525, 10.438], [6.224, 13.323, 8.557], [5.208, 4.111, 7.789], [14.028, 4.029, 2.272], [2.648, 0.568, 8.259], [1.915, 4.298, 5.218], [13.782, 4.245, 8.637], [10.629, 3.087, 0.745], [9.986, 13.931, 3.242], [5.986, 5.794, 4.407], [0.969, 11.206, 1.55], [4.916, 12.555, 0.588], [8.493, 3.076, 9.464], [13.467, 9.08, 9.872], [11.352, 0.923, 11.666], [3.039, 9.9, 9.657], [2.938, 3.484, 0.414], [4.044, 2.424, 5.7], [8.444, 12.805, 12.221], [0.14, 13.878, 9.242], [12.433, 12.484, 3.904], [5.764, 9.656, 12.406], [9.367, 7.438, 4.28], [10.628, 3.702, 11.25], [7.383, 9.187, 7.154], [6.321, 1.588, 13.464], [1.416, 7.619, 10.369], [0.335, 5.552, 13.326], [9.383, 8.598, 0.093], [9.896, 9.05, 10.149], [13.069, 10.375, 12.516]], "Te": [[8.663, 2.944, 2.708], [2.156, 13.133, 5.314], [1.254, 6.346, 1.431], [2.671, 9.02, 6.162], [5.625, 4.364, 0.657], [6.068, 3.178, 11.036], [5.623, 0.37, 2.069], [11.471, 2.687, 8.224], [12.86, 6.136, 4.806], [12.391, 13.594, 6.781], [9.989, 0.417, 14.104], [0.094, 2.77, 10.89], [8.034, 6.66, 1.732], [3.895, 10.908, 2.71], [8.686, 11.726, 6.625], [13.267, 7.964, 6.973], [9.349, 14.385, 9.938], [1.458, 9.655, 13.507], [7.448, 11.203, 0.53], [8.853, 4.337, 13.367], [0.721, 13.312, 11.94], [10.751, 9.56, 3.066], [7.215, 11.078, 10.276], [0.242, 2.512, 6.634], [12.549, 12.024, 0.948], [5.097, 11.303, 6.921], [7.757, 7.618, 12.37], [3.501, 1.077, 13.424], [6.763, 0.809, 6.011]]}}, "structure_relaxed_by_dft": {"cubic_cell_side_angstrom": 14.697, "positions_angstrom": {"S": [[2.627, 5.105, 13.0], [11.541, 11.193, 9.553], [9.028, 4.486, 6.254], [4.039, 13.674, 9.367], [4.378, 7.107, 3.391], [10.669, 10.335, 12.585], [0.769, 11.422, 8.886], [5.399, 3.53, 4.008], [5.015, 8.48, 10.782], [0.973, 14.253, 1.969], [6.347, 14.233, 12.379], [12.003, 7.464, 10.724], [13.221, 8.675, 14.435], [14.442, 3.49, 14.57], [4.516, 8.251, 14.619], [1.532, 2.839, 3.199], [11.786, 6.103, 1.652], [0.298, 10.372, 3.487], [12.827, 1.438, 2.464], [10.019, 8.206, 6.975], [8.658, 5.845, 9.368], [7.379, 8.748, 4.836], [4.976, 6.226, 6.735], [3.203, 4.438, 9.178]], "Sb": [[13.179, 7.97, 2.698], [8.198, 11.863, 3.606], [13.542, 0.095, 0.524], [5.766, 8.674, 2.062], [10.593, 3.069, 4.974], [10.512, 5.815, 7.777], [5.704, 13.347, 4.255], [3.093, 11.44, 12.183], [14.423, 0.099, 4.108], [11.702, 11.232, 7.082], [5.216, 6.313, 13.226], [1.365, 6.951, 7.621], [0.593, 10.961, 6.33], [11.48, 6.888, 13.988], [9.731, 0.461, 6.101], [3.321, 2.281, 10.429], [6.301, 13.409, 8.318], [5.222, 4.035, 7.807], [14.228, 4.054, 2.315], [2.382, 0.213, 8.006], [1.846, 4.458, 5.096], [14.247, 4.198, 8.893], [10.753, 3.159, 0.86], [10.004, 14.157, 3.385], [6.131, 5.858, 4.572], [0.97, 11.548, 1.533], [4.943, 12.881, 0.465], [8.682, 3.332, 9.725], [13.797, 9.066, 10.123], [11.559, 1.1, 11.815], [3.17, 9.904, 9.712], [2.966, 3.706, 0.382], [3.912, 2.555, 5.672], [8.576, 13.183, 12.323], [0.085, 13.734, 9.451], [12.439, 12.645, 4.02], [6.029, 9.92, 12.507], [9.497, 7.461, 4.363], [10.847, 3.886, 11.533], [7.623, 9.291, 7.223], [6.513, 1.742, 13.614], [1.566, 7.621, 10.505], [0.33, 5.808, 13.767], [9.485, 8.877, 0.077], [10.208, 9.247, 10.44], [13.468, 10.483, 12.749]], "Te": [[8.764, 3.037, 2.824], [2.178, 13.312, 5.602], [1.252, 6.373, 1.666], [2.617, 8.953, 6.08], [5.662, 4.521, 0.694], [6.279, 3.506, 11.301], [5.528, 0.493, 1.937], [11.827, 2.776, 8.609], [12.938, 6.218, 4.944], [12.507, 13.951, 6.983], [10.318, 0.558, 14.349], [0.484, 2.444, 10.932], [8.082, 6.9, 1.749], [3.775, 11.343, 2.577], [8.893, 11.824, 6.718], [13.493, 8.034, 7.176], [9.563, 0.041, 10.122], [1.491, 9.548, 13.533], [7.513, 11.671, 0.641], [9.084, 4.484, 13.73], [1.195, 13.511, 12.073], [10.824, 9.633, 3.158], [7.52, 11.298, 10.469], [0.112, 2.75, 6.561], [12.521, 12.221, 1.088], [5.289, 11.305, 6.71], [7.871, 7.719, 12.656], [3.665, 1.408, 13.406], [6.708, 0.706, 6.076]]}}, "run_times": ["melt and quench on a learned NEP in LAMMPS, and an anneal on PET-MAD-S 1.6, 6 runs (99 to 101 atoms): 672 to 1,347 s each on 4 vCPUs (AMD EPYC, Intel Xeon).", "r²SCAN+rVV10 relaxation in VASP, 6 runs (99 to 101 atoms): 1,089 to 2,210 s each on 16 vCPUs (AMD EPYC, Intel Xeon).", "r²SCAN response to a field in VASP, 3 runs (99 to 101 atoms): 3,139 to 4,741 s each on 16 vCPUs (AMD EPYC, Intel Xeon).", "r²SCAN+rVV10 force constants in VASP, 3 runs (99 to 101 atoms): 458 to 925 s each on 16 vCPUs (AMD EPYC, Intel Xeon).", "r²SCAN+rVV10 elastic constants in VASP, 6 runs (99 to 101 atoms): 1,180 to 2,158 s each on 16 vCPUs (AMD EPYC, Intel Xeon).", "HSE06 levels in VASP, 4 runs (99 to 101 atoms): 146 to 237 s each on 16 vCPUs (AMD EPYC, Intel Xeon).", "r²SCAN optical spectrum in VASP, 4 runs (99 to 101 atoms): 504 to 916 s each on 16 vCPUs (AMD EPYC, Intel Xeon).", "r²SCAN response to a field in VASP, with no result: 6,278 s on 16 vCPUs (Intel Xeon)."]}